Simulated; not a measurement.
{"formula": "TiIr", "space_group": "Cmcm", "property": "Bader charges", "method": {"name": "r²SCAN, with Bader's analysis of the density", "program": "our DFT code", "known_error": "In our tests on over 100 crystals, our DFT code's and VASP's mean charges of an element differed by 0.01 e in the median, and by about 0.3 e at most, in perchlorates, where our DFT code's match a calculation with all the electrons."}, "notes": ["Sites are numbered by element in the order of the structure's list, and are given only where an element's atoms differ by 0.05 e or more.", "A Bader charge is not an oxidation state: in a salt it's usually smaller, and in an alloy it also counts how the atoms share the space.", "Our own script averages the atoms' charges, and gives any maximum of the density on a bond between two like atoms of a non-metal or metalloid to those atoms.", "Electrons between the atoms, as in an electride, count as an atom's unless the density has a maximum there.", "The values leave out spin–orbit coupling."], "caution": "The crystal's structure or ground state is in some doubt; see the notes after the results.", "values": {"mean_charges_e": {"Ti": 1.51, "Ir": -1.51}, "charges_of_unlike_sites_e": {"Ti1": 1.45, "Ti2": 1.58}, "mean_basin_volumes_Å3": {"Ti": 9.0, "Ir": 20.8}}, "structure": {"cell": {"a": 6.908, "b": 8.205, "c": 4.197}, "sites": [["Ti", "4c", 0, 0.1074, 0.25], ["Ti", "4c", 0, 0.643, 0.25], ["Ir", "8g", 0.228, 0.3754, 0.25]], "relaxed_in": "r²SCAN", "starting_structure": "a calculated one from the Alexandria database"}, "ground_state": {"method": "r²SCAN", "program": "our DFT code", "energy_above_hull_meV_per_atom": 0, "magnetic_order": "antiferromagnetic"}, "notes_on_the_results": {"notes": ["The remaining notes are on the crystal's structure and ground state.", "DFT often gives a metal weak moments that the real one lacks, so this one's may not be real."]}, "run_times": {"this_property": ["Our DFT code, r²SCAN single point with Bader charges (16 atoms, 360 k-points, spin-polarised): 43 s on 16 vCPUs (Intel Xeon)."]}}